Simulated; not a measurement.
{"formula": "ScIr3Si7", "space_group": "R-3c", "property": "Seebeck coefficient against doping and temperature", "of": {"carriers": "holes"}, "method": {"name": "Boltzmann equation at a constant relaxation time, on r²SCAN's bands with spin–orbit coupling", "program": "The DFT code and BoltzTraP2 26.3.1", "known_error": "In our tests on six undoped semimetals at 300 K, it had the wrong sign in four, and missed the measured coefficients by 9 to 177 μV/K. In later tests with the DFT code on ScAs and WSi₂, whose bands overlap by over 1 eV, it had the right signs, and missed their small coefficients by up to 7 μV/K. Our only test on a doped crystal whose bands overlap by over 0.1 eV in r²SCAN was Cu₃SbSe₄, which is really a semiconductor, and there it missed measured coefficients by up to 340 μV/K."}, "notes": ["BoltzTraP2 interpolated the bands from 377 k-points that symmetry leaves distinct, and misses further points near the edges by about 3 meV.", "Each mass is that of one parabolic band with as many holes and the same conductivity or Seebeck coefficient. Those are of the holes alone, and count the undoped crystal's own among them.", "The values without an axis are for grains of all orientations side by side.", "While one sign of carrier conducts, the coefficient depends on how the relaxation time changes with energy, and not on its length. The second set of values has scattering in proportion to the density of states, which in doped crystals missed measurements by more, nearly always falling short, and sometimes had the wrong sign. Among undoped semimetals it had the measured sign in CoSi, NbP, NbAs, TaAs and ScAs, but on r²SCAN's bands not in Fe₂VAl.", "Doping only moves the Fermi level in the static crystal's bands, which is crude at 10²¹ per cm³. Phonon drag and polarons are left out, and whether the crystal can be so doped or so heated isn't calculated."], "caution": "Some of these results are doubtful; see the notes after them.", "values": {"net_doping_per_cm3": [1e+18, 1e+19, 1e+20, 1e+21], "seebeck_coefficient_microvolt_per_K": {"300 K": [-41, -39, -7, 18], "600 K": [-40, -37, -5, 38], "900 K": [-18, -16, 7, 57]}, "seebeck_coefficient_with_scattering_by_density_of_states_microvolt_per_K": {"300 K": [38, 40, 42, 0], "600 K": [49, 49, 42, 6], "900 K": [53, 53, 49, 14]}, "seebeck_coefficient_by_axis_microvolt_per_K": {"a": {"300 K": [-51, -49, -12, 20], "600 K": [-51, -48, -12, 41], "900 K": [-24, -22, 3, 62]}, "c": {"300 K": [-16, -14, 5, 12], "600 K": [-12, -10, 10, 28], "900 K": [-2, -1, 16, 44]}}, "conductivity_over_relaxation_time_1e18_per_ohm_m_s": {"300 K": [11, 11, 9.8, 42], "600 K": [13, 13, 13, 41], "900 K": [16, 16, 16, 41]}, "conductivity_over_relaxation_time_by_axis_1e18_per_ohm_m_s": {"a": {"300 K": [12, 12, 10, 47], "600 K": [15, 14, 14, 47], "900 K": [18, 18, 18, 47]}, "c": {"300 K": [9.7, 9.6, 9.4, 31], "600 K": [11, 11, 11, 30], "900 K": [13, 13, 13, 29]}}, "undoped_seebeck_coefficient_microvolt_per_K": {"300 K": -41, "600 K": -40, "900 K": -19}, "undoped_seebeck_coefficient_with_scattering_by_density_of_states_microvolt_per_K": {"300 K": 38, "600 K": 49, "900 K": 54}, "undoped_seebeck_coefficient_by_axis_microvolt_per_K": {"a": {"300 K": -51, "600 K": -51, "900 K": -24}, "c": {"300 K": -16, "600 K": -12, "900 K": -3}}, "undoped_conductivity_over_relaxation_time_1e18_per_ohm_m_s": {"300 K": 12, "600 K": 13, "900 K": 16}, "undoped_conductivity_over_relaxation_time_by_axis_1e18_per_ohm_m_s": {"a": {"300 K": 12, "600 K": 15, "900 K": 18}, "c": {"300 K": 9.7, "600 K": 11, "900 K": 13}}, "undoped_carriers_of_each_sign_per_cm3": {"300 K": 8.8e+19, "600 K": 1.2e+20, "900 K": 1.9e+20}, "fermi_level_below_the_valence_band_top_eV": {"300 K": [0.27, 0.28, 0.32, 0.73], "600 K": [0.3, 0.3, 0.34, 0.72], "900 K": [0.34, 0.34, 0.37, 0.71]}, "conductivity_mass_in_electron_masses": {"300 K": [0.38, 0.38, 0.43, 0.67], "600 K": [0.44, 0.44, 0.48, 0.68], "900 K": [0.51, 0.51, 0.53, 0.69]}, "seebeck_mass_in_electron_masses": {"300 K": [0.27, 0.27, 0.31, 0.59], "600 K": [0.33, 0.34, 0.38, 0.64], "900 K": [0.42, 0.42, 0.45, 0.66]}, "highest_power_factor_over_relaxation_time_1e10_W_per_m_K2_s": {"300 K": 2.0, "600 K": 6.7, "900 K": 13}, "doping_at_that_power_factor_per_cm3": {"300 K": 5e+20, "600 K": 6e+20, "900 K": 1e+21}, "seebeck_coefficient_at_that_power_factor_microvolt_per_K": {"300 K": 30, "600 K": 50, "900 K": 57}, "overlap_of_these_bands_eV": 0.32}, "structure": {"cell": {"a": 7.522, "c": 19.907}, "sites": [["Sc", "6b", 0, 0, 0], ["Ir", "18e", 0.3238, 0, 0.25], ["Si", "6a", 0, 0, 0.25], ["Si", "36f", 0.0119, 0.2011, 0.1376]], "relaxed_in": "r²SCAN", "starting_structure": "a measured one from the Crystallography Open Database"}, "ground_state": {"method": "r²SCAN", "program": "dft", "energy_above_hull_meV_per_atom": 0, "magnetic_order": "none"}, "notes_on_the_results": {"notes": ["The undoped crystal's own electrons and holes change the coefficient by 10 μV/K or more up to 10²⁰ per cm³ at 300 K, up to 10²⁰ at 600 K and up to 10²⁰ at 900 K, and the second set's often at heavier doping and lower temperature too. Those values, of which some even have their sign reversed, hang on the overlap, and on giving electrons and holes the same relaxation time. HSE06 gives these bands no gap.", "The bands have an overlap of 0.32 eV, against an overlap of 0.31 eV without spin–orbit coupling. A narrow gap or an overlap can change much with the method, and these results with it.", "Within 0.3 eV of their top, the valence bands have maxima at Γ (one valley).", "If the real crystal has a gap, even HSE06 may leave it too narrow or closed, since the structure was relaxed without one, which can move the bonds that set it.", "The undoped values hang on the overlap, and the coefficient above all on the assumption that electrons and holes have the same relaxation time. At 300, 600 and 900 K the two sets disagree even in its sign, so the bands alone don't settle it.", "The highest power factor is sought among the dopings of 10¹⁷ to 10²¹ per cm³ that give the coefficient the carriers' own sign, and leave the Fermi level within 0.5 eV of the overlap. At 900 K it is still rising at one of those limits. At 300, 600 and 900 K its coefficient is under 100 μV/K in size, so the carriers' own conduction of heat would leave a poor thermoelectric."]}, "run_times": {"this_property": ["r²SCAN+SOC single point with band energies, 5 runs (22 atoms, 196 k-points): from 24 s (bands at 3 k-points) to 1.9 min (bands at 129 k-points) on 16 vCPUs (AMD EPYC), summing to 6.5 min.", "BoltzTraP2, band interpolation and Boltzmann transport (22 atoms, 13 bands, 377 irreducible k-points): 11 s on 4 vCPUs (AMD EPYC).", "BoltzTraP2, band interpolation and search for valleys (22 atoms, 13 bands, 377 irreducible k-points): 8 s on 4 vCPUs (AMD EPYC).", "Together these used 1.8 vCPU-hours."]}}